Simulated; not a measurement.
{"formula": "Cs3V2Br9", "space_group": "P6_3/mmc", "property": "phonon spectrum", "method": {"name": "harmonic phonons by finite displacements in r²SCAN+U+rVV10", "program": "The DFT code for the forces and phonopy 4.13 for the interpolation, with our own scripts for the force constants and sums", "known_error": "In our tests of r²SCAN on magnetic insulators, mostly with a U, the highest optical frequency at Γ, without any longitudinal shift, was typically 1% from the measured one and at worst 35% (17 crystals), and the entropy, which lacks the spins' part, up to 22% too low (4)."}, "notes": ["The force constants are from frozen waves at 4 distinct wavevectors, on a superlattice that is at least 15 Å across.", "The LO–TO splitting is from Born charges and ε∞ found by perturbation theory with PBEsol+U, on the crystal as relaxed in PBEsol+U, with a U of 2.4 eV on V, so the longitudinal modes and the highest frequency are less sure than the rest.", "The optical frequencies at Γ are without the shift of the longitudinal modes.", "The sums over the modes are given whether or not the crystal survives to each temperature, and leave out anharmonicity, thermal expansion and the spins' part.", "An instability between the calculated wavevectors could be missed, as could a weak one to a uniform strain.", "The Debye temperature is that of a Debye spectrum with the same mean frequency, and can lie far from the usual one, which rests on the sound waves.", "The dispersion's lines are in the reciprocal axes of the conventional cell, and run from Γ up to the wave that doubles the primitive cell. A point with * is interpolated, which is least sure for the lowest branches, and can make a real mode imaginary. At ζ = 0 the longitudinal modes have their shift for that direction.", "The remaining notes are on the crystal's structure and ground state.", "In our tests on five chlorides and bromides, the gap in r²SCAN with a U was up to 1.5 eV too narrow.", "r²SCAN+U+rVV10 can choose the wrong magnetic order, or give one to a crystal that really has none."], "caution": "The crystal's structure or ground state is in some doubt; see the notes after the results.", "structure": {"cell": {"a": 7.525, "c": 18.605}, "sites": [["Cs", "2b", 0, 0, 0.25], ["Cs", "4f", "1/3", "2/3", 0.0784], ["V", "4f", "1/3", "2/3", 0.6571], ["Br", "6h", 0.511, 0.022, 0.25], ["Br", "12k", 0.1718, 0.3436, 0.5882]], "relaxed_in": "r²SCAN+U+rVV10 (U = 1 eV on V)", "starting_structure": "a guess, made by putting other elements into another crystal's structure, and relaxing or resizing it with learned potentials"}, "values": {"has_imaginary_modes": false, "highest_frequency_cm-1": 293, "optical_frequencies_at_gamma_cm-1": [19, 19, 23, 23, 35, 35, 36, 45, 47, 47, 49, 49, 49, 50, 52, 53, 53, 53, 54, 57, 57, 59, 60, 61, 61, 62, 62, 62, 64, 64, 64, 64, 66, 81, 81, 84, 84, 87, 88, 88, 90, 93, 93, 95, 95, 105, 105, 107, 107, 114, 115, 118, 118, 118, 118, 120, 120, 120, 120, 132, 132, 132, 133, 134, 134, 163, 168, 172, 172, 241, 252, 252, 257, 257, 266, 266, 269, 272, 272, 280, 280], "highest_longitudinal_frequency_at_gamma_cm-1": 293, "frequencies_at_zone_boundary_cm-1": {"A": [10, 10, 10, 10, 23, 23, 30, 30, 30, 30, 47, 47, 49, 49, 49, 49, 50, 50, 54, 54, 54, 54, 55, 55, 62, 62, 62, 62, 63, 63, 63, 63, 64, 64, 65, 65, 82, 82, 82, 82, 88, 88, 89, 89, 94, 94, 94, 94, 106, 106, 106, 106, 115, 115, 118, 118, 118, 118, 120, 120, 120, 120, 132, 132, 133, 133, 133, 133, 168, 168, 172, 172, 254, 254, 254, 254, 268, 268, 269, 269, 269, 269, 280, 280], "M": [26, 28, 32, 34, 34, 40, 41, 42, 42, 45, 45, 46, 50, 51, 51, 53, 54, 54, 54, 54, 55, 56, 58, 60, 61, 61, 63, 63, 64, 64, 64, 65, 65, 69, 71, 74, 77, 83, 85, 85, 87, 88, 88, 90, 92, 92, 94, 96, 103, 105, 107, 109, 112, 112, 115, 116, 117, 118, 119, 119, 120, 121, 128, 128, 131, 134, 140, 144, 161, 162, 168, 168, 233, 239, 248, 255, 255, 261, 267, 268, 269, 269, 276, 293], "L": [28, 28, 30, 30, 40, 40, 40, 40, 42, 42, 48, 48, 51, 51, 52, 52, 53, 53, 55, 55, 57, 57, 58, 58, 61, 61, 62, 62, 63, 63, 65, 65, 67, 67, 73, 73, 81, 81, 83, 83, 88, 88, 90, 90, 92, 92, 95, 95, 104, 104, 108, 108, 112, 112, 115, 115, 118, 118, 119, 119, 121, 121, 128, 128, 132, 132, 142, 142, 161, 161, 168, 168, 236, 236, 250, 250, 260, 260, 266, 266, 268, 268, 287, 287]}, "dispersion_cm-1": {"(ζ, 0, 0)": {"ζ = 0": [0, 0, 0, 19, 19, 23, 23, 35, 35, 36, 45, 47, 47, 49, 49, 49, 50, 52, 53, 53, 53, 54, 57, 57, 59, 60, 61, 61, 62, 62, 63, 63, 63, 63, 66, 71, 81, 81, 84, 84, 87, 88, 88, 90, 93, 94, 95, 95, 105, 105, 107, 107, 114, 115, 117, 117, 118, 118, 120, 120, 120, 120, 132, 132, 132, 133, 134, 134, 163, 168, 171, 172, 241, 252, 252, 257, 257, 266, 266, 269, 272, 280, 280, 293], "ζ = 1/4*": [15, 18, 27, 28, 30, 32, 36, 39, 39, 43, 45, 46, 48, 50, 51, 51, 52, 52, 52, 52, 53, 55, 56, 57, 59, 60, 61, 61, 64, 64, 64, 65, 66, 67, 69, 70, 79, 82, 85, 86, 86, 88, 89, 89, 91, 94, 94, 96, 104, 106, 106, 108, 113, 114, 116, 117, 117, 118, 119, 120, 120, 121, 129, 130, 131, 134, 137, 139, 162, 166, 170, 170, 237, 248, 250, 254, 256, 263, 268, 269, 270, 274, 276, 293], "ζ = 1/2": [26, 28, 32, 34, 34, 40, 41, 42, 42, 45, 45, 46, 50, 51, 51, 53, 54, 54, 54, 54, 55, 56, 58, 60, 61, 61, 63, 63, 64, 64, 64, 65, 65, 69, 71, 74, 77, 83, 85, 85, 87, 88, 88, 90, 92, 92, 94, 96, 103, 105, 107, 109, 112, 112, 115, 116, 117, 118, 119, 119, 120, 121, 128, 128, 131, 134, 140, 144, 161, 162, 168, 168, 233, 239, 248, 255, 255, 261, 267, 268, 269, 269, 276, 293]}, "(ζ, ζ, 0)": {"ζ = 0": [0, 0, 0, 19, 19, 23, 23, 35, 35, 36, 45, 47, 47, 49, 49, 49, 50, 52, 53, 53, 53, 54, 57, 57, 59, 60, 61, 61, 62, 62, 63, 63, 63, 63, 66, 71, 81, 81, 84, 84, 87, 88, 88, 90, 93, 94, 95, 95, 105, 105, 107, 107, 114, 115, 117, 117, 118, 118, 120, 120, 120, 120, 132, 132, 132, 133, 134, 134, 163, 168, 171, 172, 241, 252, 252, 257, 257, 266, 266, 269, 272, 280, 280, 293], "ζ = 1/3*": [31, 31, 34, 39, 40, 42, 42, 44, 44, 44, 46, 46, 47, 47, 48, 52, 54, 54, 54, 56, 56, 58, 59, 59, 61, 61, 63, 63, 63, 64, 65, 66, 66, 69, 72, 72, 80, 82, 82, 86, 86, 87, 88, 92, 92, 92, 95, 95, 106, 106, 106, 108, 111, 111, 115, 117, 117, 117, 119, 120, 120, 120, 127, 127, 134, 138, 138, 139, 161, 161, 167, 167, 235, 235, 252, 254, 254, 266, 266, 267, 268, 273, 273, 286], "ζ = 1/2": [26, 28, 32, 34, 34, 40, 41, 42, 42, 45, 45, 46, 50, 51, 51, 53, 54, 54, 54, 54, 55, 56, 58, 60, 61, 61, 63, 63, 64, 64, 64, 65, 65, 69, 71, 74, 77, 83, 85, 85, 87, 88, 88, 90, 92, 92, 94, 96, 103, 105, 107, 109, 112, 112, 115, 116, 117, 118, 119, 119, 120, 121, 128, 128, 131, 134, 140, 144, 161, 162, 168, 168, 233, 239, 248, 255, 255, 261, 267, 268, 269, 269, 276, 293]}, "(0, 0, ζ)": {"ζ = 0": [0, 0, 0, 19, 19, 23, 23, 35, 35, 36, 45, 47, 47, 49, 49, 49, 50, 52, 53, 53, 53, 55, 57, 57, 60, 61, 61, 62, 62, 62, 63, 63, 63, 63, 66, 69, 81, 81, 84, 84, 87, 88, 88, 90, 93, 93, 95, 95, 105, 105, 107, 107, 115, 116, 117, 117, 118, 118, 120, 120, 120, 120, 132, 132, 132, 133, 134, 134, 166, 168, 171, 172, 252, 252, 257, 257, 266, 266, 266, 269, 272, 272, 280, 280], "ζ = 1/4*": [5, 5, 12, 16, 16, 26, 26, 32, 34, 34, 46, 48, 48, 49, 49, 49, 49, 50, 53, 53, 54, 55, 56, 56, 62, 62, 62, 62, 62, 63, 63, 63, 63, 63, 66, 68, 81, 81, 84, 84, 87, 88, 89, 90, 93, 93, 95, 95, 105, 105, 106, 106, 115, 115, 117, 117, 118, 118, 120, 120, 120, 120, 132, 133, 133, 133, 134, 134, 167, 168, 172, 172, 252, 252, 256, 256, 267, 267, 267, 269, 271, 271, 280, 280], "ζ = 1/2": [10, 10, 10, 10, 23, 23, 30, 30, 30, 30, 47, 47, 49, 49, 49, 49, 50, 50, 54, 54, 54, 54, 55, 55, 62, 62, 62, 62, 63, 63, 63, 63, 64, 64, 65, 65, 82, 82, 82, 82, 88, 88, 89, 89, 94, 94, 94, 94, 106, 106, 106, 106, 115, 115, 118, 118, 118, 118, 120, 120, 120, 120, 132, 132, 133, 133, 133, 133, 168, 168, 172, 172, 254, 254, 254, 254, 268, 268, 269, 269, 269, 269, 280, 280]}}, "density_of_states": {"bin_width_cm-1": 20, "percent_of_modes": [1, 7, 21, 14, 14, 14, 9, 1, 5, 0, 0, 2, 5, 6, 2]}, "mean_frequency_cm-1": 108, "mean_frequency_by_element_cm-1": {"Cs": 53, "V": 218, "Br": 103}, "debye_temperature_of_the_mean_frequency_K": 208, "widest_gap_cm-1": 61, "branch_groups": [{"branches": 48, "range_cm-1": [0, 96], "kinetic_energy_percent": {"Br": 60, "Cs": 37}}, {"branches": 14, "range_cm-1": [103, 121], "kinetic_energy_percent": {"Br": 93}}, {"branches": 6, "range_cm-1": [127, 144], "kinetic_energy_percent": {"Br": 93}}, {"branches": 4, "range_cm-1": [161, 172], "kinetic_energy_percent": {"Br": 91}}, {"branches": 12, "range_cm-1": [233, 293], "kinetic_energy_percent": {"V": 74, "Br": 26}}], "zero_point_energy_meV_per_atom": 20.2, "vibrational_free_energy_meV_per_atom": {"50 K": 18, "100 K": 10, "200 K": -21, "298 K": -64, "600 K": -240, "1000 K": -532}, "vibrational_entropy_J_per_K_mol_atoms": {"50 K": 10.0, "100 K": 21.9, "200 K": 37.0, "298 K": 46.5, "600 K": 63.7, "1000 K": 76.3}, "isochoric_heat_capacity_J_per_K_mol_atoms": {"50 K": 13.8, "100 K": 20.0, "200 K": 23.3, "298 K": 24.2, "600 K": 24.7, "1000 K": 24.9}, "isochoric_specific_heat_at_298_K_J_per_g_K": 0.277, "mean_on_site_force_constant_N_per_m": {"Cs": 24, "V": 161, "Br": 63}, "rms_displacement_along_one_axis_at_298_K_Å": {"Cs": 0.165, "V": 0.131, "Br": 0.152}, "rms_displacement_along_one_axis_at_0_K_Å": {"Cs": 0.051, "V": 0.048, "Br": 0.053}, "rms_displacement_by_axis_at_298_K_Å": {"Cs": {"c": 0.171, "perpendicular to c": 0.162}, "V": {"c": 0.132, "perpendicular to c": 0.131}, "Br": {"c": 0.156, "perpendicular to c": 0.15}}}, "ground_state": {"method": "r²SCAN+U+rVV10", "program": "dft", "energy_above_hull_meV_per_atom": 0, "magnetic_order": "ferromagnetic", "kind_of_order_is_decided_in_this_method": false}, "notes_on_the_results": {"notes": ["The zone's boundary is listed only where a wave doubles the cell. The softest mode there has 59% of its kinetic energy on Br and 33% on Cs, and moves the atoms mostly perpendicular to c.", "The forces are those of its calculated ferromagnetic order at 0 K.", "The remaining notes are on the crystal's structure and ground state.", "The magnetic order is undecided, since the lowest states are too close to rank with confidence.", "The gap depends on the order: in r²SCAN+U+rVV10 and on the same k-points, another state, with opposed spins and no net moment, has a gap that is 0.17 eV wider."]}, "run_times": {"this_property": ["r²SCAN+U+rVV10 single point, 45 runs (spin-polarised): from 13 s (28 atoms, 32 k-points) to 7.3 min (56 atoms, 16 k-points) on 16 vCPUs, summing to 2.1 h.", "PBEsol+U single point, 2 runs (28 atoms, 18 k-points, spin-polarised): 25 to 40 s each on 4 vCPUs (Intel Xeon).", "PBEsol+U single point (28 atoms, 50 k-points, spin-polarised): 10 s on 16 vCPUs (AMD EPYC).", "PBEsol+U search for the lowest filling of the orbitals (28 atoms, 4 k-points, spin-polarised, light settings): 98 s on 4 vCPUs (Intel Xeon).", "PBEsol+U relaxation (28 atoms, 18 k-points, spin-polarised, 6 steps): 43 s on 16 vCPUs (Intel Xeon).", "PBEsol+U single point with band energies, 3 runs (28 atoms, 50 k-points, spin-polarised): from 24 s (bands at 10 k-points) to 69 s (bands at 41 k-points) on 16 vCPUs, summing to 2.0 min.", "PBEsol+U DFPT permittivity and Born charges with their ground state (28 atoms, 32 k-points, 72-point k-mesh for the field's response in a reduced basis, spin-polarised): 17 min on 16 vCPUs (Intel Xeon).", "phonopy, phonon spectrum and thermal properties from given force constants (28 atoms): 6 s on 4 vCPUs (Intel Xeon).", "phonopy, phonon density of states from given force constants (28 atoms): 2 s on 4 vCPUs (Intel Xeon).", "phonopy, phonon dispersion from given force constants (28 atoms): 2 s on 4 vCPUs (Intel Xeon).", "Together these used 39 vCPU-hours."]}}